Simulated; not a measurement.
{"formula": "Na2LiNp3Se6", "space_group": "C2/m", "property": "relaxed structure and formation energy", "method": {"name": "r²SCAN+rVV10", "program": "dft", "known_error": "On compounds of Pa to Cm in our tests, with or without rVV10, it missed over 50 measured formation enthalpies by 0.07 to 0.08 eV per atom and 147 volumes by 2.2% on average. Its competing phases and elements may have used any of our builds."}, "notes": ["A learned potential took the relaxation's first steps, and DFT finished it. No distortion of lower symmetry was looked for, except any that an order of spins or orbitals brings, so the crystal may be unstable against one.", "The values with spin–orbit coupling rest on a further run, with no atom moved and the spins started along c. All the others leave it out. With Pa to Cm we haven't tested the coupling's effect on the formation energy against measurement, and it can differ much between functionals and between programs.", "In our tests the cohesive energies of Th to Cm missed by up to 1 eV per atom.", "A label such as Np1 counts that element's sites, in the structure's order.", "The formation energy is relative to bcc Na, bcc Li, α-Np and trigonal Se.", "Our list of phases has no other structure of this formula, so none was compared.", "A partly filled 5f shell has several states in r²SCAN, and a calculation can end in one that is up to 0.1 eV per atom above the lowest, with another gap and another ranking of the magnetic orders.", "The moments on neptunium are the spins alone, without the orbital moment, which opposes the spin and is usually as large or larger. The real moments on neptunium, and their order, may be quite different, or they may vanish.", "Neptunium has no stable isotope, so this crystal is radioactive.", "Its two gaps alone don't show whether spin–orbit coupling has inverted the bands.", "With spin–orbit coupling a gap in r²SCAN+rVV10 is usually too narrow, unless the bands are inverted, so it needn't be nearer the real one than the gap without.", "r²SCAN+rVV10 can choose the wrong magnetic order, or give one to a crystal that really has none."], "caution": "Some of these results are doubtful; see the notes after them.", "values": {"formation_energy_eV_per_atom": -1.72, "energy_above_hull_meV_per_atom": 7, "cohesive_energy_eV_per_atom": 4.62, "band_gap_eV": 0.59, "gap_is_direct": false, "least_direct_gap_eV": 0.73, "density_g_per_cm3": 6.62, "volume_Å3_per_atom": 25.86, "magnetic_order": "ferromagnetic", "kind_of_order_is_decided_in_this_method": false, "net_moment_μB_per_formula_unit": 12.0, "formation_energy_with_spin_orbit_eV_per_atom": -1.669, "band_gap_with_spin_orbit_eV": 0.26, "dimensions_of_bonding": 3, "is_polar": false, "nearest_neighbours_Å": {"Np–Se": 2.93, "Li–Se": 2.95, "Na–Se": 2.99}, "neighbours": {"Na": "6 Se at 2.99 Å [NaSe₆ octahedron]", "Li": "6 Se (4 at 2.95 and 2 at 2.96 Å) [LiSe₆ octahedron]", "Np1": "6 Se (4 at 2.93 and 2 at 2.96 Å) [NpSe₆ octahedron]", "Np2": "6 Se (4 at 2.93 and 2 at 2.96 Å) [NpSe₆ octahedron]", "Se1": "3 Np (2 at 2.93 and 1 at 2.96 Å), 1 Li at 2.96 Å and 2 Na at 2.99 Å", "Se2": "3 Np (2 at 2.93 and 1 at 2.96 Å), 1 Li at 2.95 Å and 2 Na at 2.99 Å"}, "lowest_mixture_of_other_formulas": [{"formula": "NaNpSe2", "space_group": "R-3m", "share_of_atoms": 0.667, "formation_energy_eV_per_atom": -1.736, "structure_is_from": "OQMD"}, {"formula": "Np2Se3", "space_group": "I-42d", "share_of_atoms": 0.208, "formation_energy_eV_per_atom": -1.882, "structure_is_from": "the Materials Project"}, {"formula": "Li2Se", "space_group": "Fm-3m", "share_of_atoms": 0.125, "formation_energy_eV_per_atom": -1.42, "structure_is_from": "the Materials Project"}], "energy_above_that_mixture_meV_per_atom": 7}, "structure": {"cell": {"a": 7.301, "b": 12.642, "c": 7.153, "beta": 109.9}, "sites": [["Na", "4g", 0, 0.3339, 0], ["Li", "2a", 0, 0, 0], ["Np", "2d", 0, 0.5, 0.5], ["Np", "4h", 0, 0.168, 0.5], ["Se", "4i", 0.2438, 0, 0.7442], ["Se", "8j", 0.2509, 0.3355, 0.7459]], "relaxed_in": "r²SCAN+rVV10", "before_relaxation": {"source": "a calculated one from the Alexandria database", "space_group": "C2/m", "cell": {"a": 7.207, "b": 12.48, "c": 7.226, "beta": 109.48}, "sites": [["Na", "4g", 0, 0.3342, 0], ["Li", "2a", 0, 0, 0], ["Np", "2d", 0, 0.5, 0.5], ["Np", "4h", 0, 0.1681, 0.5], ["Se", "4i", 0.2403, 0, 0.737], ["Se", "8j", 0.2496, 0.3362, 0.7393]]}}, "notes_on_the_results": {"notes": ["The hull is built from a list of measured and predicted phases of these elements, in the same method. Most of those were relaxed by a learned potential and then loosely by DFT, which in a few left the potential's cell as it was. Where a further search of such a phase's structure and magnetic order ended lower and lowers the hull, that result counts.", "Through its 6 Se, Na shares edges with 3 Na, 3 Li and 6 Np, and corners with 6 Np. Through its 6 Se, Li shares edges with 6 Na and 6 Np, and corners with 6 Np. Through its 6 Se, each Np shares edges with 4 Na, 2 Li and 6 Np, and corners with 4 Na and 2 Li.", "The magnetic order is undecided, since an order that lay near or below parallel spins in rougher runs has no final run on this structure.", "The gap depends on the magnetic order: on the k-points of the final runs in r²SCAN+rVV10, an order with opposed spins at +10.3 meV per Np has a gap about 0.4 eV wider than the given order's.", "The band gap is indirect, from Γ to the zone-boundary point k = (0.5, 0.5, −0.5). Both edges of the gap belong to the majority spin. The least direct gap within one spin lies at the zone-boundary point k = (0.5, 0.5, −0.5). r²SCAN puts the filled 5f levels of neptunium too high and the empty ones too low, so the real gap may be much wider than r²SCAN's. Here k is in the reciprocal axes of the conventional cell."]}, "run_times": {"relaxation_and_ground_state": ["The learned potential PET-OMat, first guess at the structure, which DFT may not use (12 atoms): 8 s on 4 vCPUs (AMD EPYC).", "r²SCAN+rVV10 single point (12 atoms, 36 k-points, spin-polarised): 8.5 min on 4 vCPUs (Intel Xeon).", "r²SCAN+rVV10 single point, 22 runs (spin-polarised): from 75 s (12 atoms, 180 k-points, light settings) to 51 min (24 atoms, 90 k-points, light settings) on 16 vCPUs, summing to 2.4 h.", "r²SCAN+rVV10 relaxation, 5 runs (spin-polarised): from 3.8 min (12 atoms, 135 k-points, 5 steps) to 7.5 min (12 atoms, 4×4×4 k-mesh, 10 steps) on 16 vCPUs, summing to 28 min.", "r²SCAN+rVV10 relaxation, 8 runs (24 atoms, spin-polarised): from 21 min (90 k-points, 4 steps) to 71 min (32 k-points, 7 steps) on 32 vCPUs (Intel Xeon), summing to 5.0 h.", "r²SCAN+rVV10 relaxation, with its SCF unconverged, 6 runs (24 atoms, spin-polarised): from 4.5 min (32 k-points) to 14 min (60 k-points) on 16 vCPUs, summing to 48 min.", "r²SCAN+rVV10 single point with band energies, 4 runs (12 atoms, spin-polarised): from 7.0 min (48 k-points, bands at 14 k-points) to 20 min (150 k-points, bands at 58 k-points) on 16 vCPUs (Intel Xeon), summing to 52 min.", "r²SCAN+rVV10+SOC single point with band energies, 2 runs (12 atoms, 48 k-points): 40 min (bands at 14 k-points) and 56 min (with a search for the band edges over many further k-points) on 16 vCPUs (Intel Xeon).", "Together these used 257 vCPU-hours."]}}